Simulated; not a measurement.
{"material": "amorphous Al₀.₈Si₀.₂O₁.₆ on SiGe", "family": "amorphous insulators on silicon, germanium and other cubic channels", "design": {"channel": "SiGe", "host": "Al", "guest": "Si", "share": 0.2, "nitrogen": 0}, "what": "one cell of amorphous Al₀.₈Si₀.₂O₁.₆", "formula": "Al36O72Si9", "method": "Quenched from the melt with the learned potential PET-MAD, which also gave the vibrations, and relaxed with its cell in r²SCAN (our DFT code). The gap with vibrations is from one snapshot, so its difference from the gap at rest is noisy. A gap is at Γ. It passes over one filled level for every 20 anions, and up to as many empty ones that are spread over fewer than ten atoms. Our DFT code is version 0.2.0, and VASP is version 6.6.1, in our patched build r10. PET-MAD gives forces in two ways, as the gradient of its energy and by a quicker direct prediction, which needn't agree with it. This cell was quenched with the gradient, and the glasses in the method's own check against measurements with the direct forces. The optical permittivity is from r²SCAN in VASP.", "check_against_measurements": {"summary": "This method failed its check, against internal photoemission from one group on 12 channels and photoemission from seven groups on silicon. Between channels, a change in the insulator's conduction edge over the channel's valence edge was 0.68 eV off (root mean square), where 0.5 was allowed and predicting no change gives 0.70. A change of insulator was 0.69 eV off for electrons, against 0.64, and 0.87 for holes, against 0.92. Without silica, both were about twice as far off as predicting no change. Against internal photoemission, the conduction edges of insulators other than silica lay 0.5 eV too low on silicon, on average, and 0.5 eV too high on germanium. Barriers for holes were 0.7 eV too high on average, and Al₂O₃'s and HfO₂'s on silicon 0.9 to 2.3 eV too high. Nine of the alloy channels weren't compared, SiGe among them. The channel's gap, which the barrier for electrons subtracts, is unchecked, as are the density, the permittivity and the bonds.", "properties": {}}, "caveats": ["By our own rule, a cell is partly crystallised if its cations' strongest Bragg peak is over half a perfect crystal's. Glassy ones have 0.15 to 0.4 of it, and some lie between.", "The hybrid's gaps of these glasses can miss those of real films by about 2 eV either way. Silica's is 9.9 eV against a measured 8.9 (Afanas'ev and Stesmans, 2000)."], "quench_ps": 13.8, "partly_crystallised": false, "density_g_cm3": 2.859, "optical_permittivity_zz": 2.591, "gap_ev": {"r2scan": 4.55, "hse06": 5.663, "dielectric_dependent_pbe0": 7.796, "dielectric_dependent_pbe0_with_vibrations": 7.496}, "cations": {"Al": {"anions_around": 4.444, "median_bond_angstrom": 1.809}, "Si": {"anions_around": 4.0, "median_bond_angstrom": 1.632}}, "largest_force_left_ev_angstrom": 0.03, "structure_from_learned_potential": {"lattice_angstrom": [[11.23, 0.0, 0.0], [0.0, 11.23, 0.0], [0.0, 0.0, 11.23]], "sites_fractional": [["O", 0.2913, 0.5521, 0.5138], ["Al", 0.8158, 0.4903, 0.7099], ["O", 0.7373, 0.8425, 0.2214], ["O", 0.8064, 0.6723, 0.9566], ["Al", 0.7517, 0.7031, 0.2749], ["O", 0.4972, 0.5808, 0.8876], ["Si", 0.0456, 0.3703, 0.7639], ["Si", 0.7242, 0.712, 0.851], ["Al", 0.9274, 0.313, 0.0981], ["O", 0.1838, 0.1895, 0.4856], ["O", 0.3165, 0.2114, 0.2779], ["Al", 0.1035, 0.4894, 0.9884], ["O", 0.3669, 0.0441, 0.5007], ["Al", 0.5713, 0.6792, 0.4806], ["O", 0.4156, 0.4858, 0.32], ["O", 0.3775, 0.4429, 0.7126], ["Al", 0.3054, 0.0589, 0.813], ["Al", 0.5643, 0.9518, 0.8913], ["O", 0.0888, 0.8153, 0.3109], ["Si", 0.9427, 0.6178, 0.4704], ["O", 0.1228, 0.4277, 0.6563], ["O", 0.2036, 0.2003, 0.0717], ["O", 0.7884, 0.585, 0.1729], ["O", 0.7024, 0.5983, 0.7571], ["O", 0.1318, 0.3671, 0.8852], ["Al", 0.454, 0.7268, 0.8489], ["O", 0.936, 0.2867, 0.4707], ["O", 0.9595, 0.9766, 0.1669], ["Al", 0.2919, 0.8932, 0.017], ["O", 0.7794, 0.0518, 0.0828], ["O", 0.9636, 0.1837, 0.0254], ["Al", 0.2597, 0.3015, 0.9714], ["O", 0.1932, 0.0487, 0.7024], ["O", 0.9486, 0.9753, 0.9224], ["O", 0.2446, 0.8478, 0.5639], ["O", 0.8666, 0.5942, 0.595], ["O", 0.9924, 0.2448, 0.7228], ["Al", 0.0417, 0.9616, 0.3173], ["Al", 0.5086, 0.5701, 0.2311], ["O", 0.2038, 0.9826, 0.9147], ["O", 0.6971, 0.0155, 0.8494], ["Si", 0.9183, 0.3704, 0.3601], ["Al", 0.9213, 0.9844, 0.539], ["Al", 0.079, 0.9776, 0.7989], ["O", 0.4476, 0.7794, 0.475], ["Al", 0.8058, 0.7472, 0.6178], ["Al", 0.8338, 0.9627, 0.809], ["Si", 0.1287, 0.7339, 0.2022], ["O", 0.7813, 0.4102, 0.336], ["O", 0.9281, 0.8245, 0.5666], ["O", 0.778, 0.3462, 0.6531], ["O", 0.9953, 0.496, 0.4049], ["Al", 0.2127, 0.0427, 0.5448], ["O", 0.5363, 0.5326, 0.5465], ["O", 0.5864, 0.4729, 0.1321], ["Al", 0.6281, 0.2986, 0.6487], ["Al", 0.8909, 0.2389, 0.6071], ["O", 0.2101, 0.4003, 0.3542], ["O", 0.4108, 0.3659, 0.9534], ["O", 0.244, 0.6585, 0.7039], ["O", 0.0783, 0.6629, 0.5044], ["Al", 0.52, 0.5373, 0.724], ["Al", 0.2821, 0.493, 0.2134], ["O", 0.2224, 0.7993, 0.1176], ["Al", 0.7284, 0.4409, 0.1928], ["Al", 0.4174, 0.4568, 0.4734], ["O", 0.6001, 0.7883, 0.8769], ["O", 0.4641, 0.6919, 0.6954], ["O", 0.1445, 0.0651, 0.2701], ["O", 0.091, 0.8258, 0.7503], ["Si", 0.4736, 0.0045, 0.1516], ["O", 0.4381, 0.9798, 0.8084], ["Si", 0.2379, 0.1277, 0.187], ["O", 0.0775, 0.9719, 0.498], ["Al", 0.4773, 0.1591, 0.5331], ["Al", 0.8987, 0.6099, 0.0643], ["O", 0.9555, 0.4598, 0.0406], ["O", 0.9371, 0.4607, 0.7963], ["O", 0.3183, 0.7778, 0.9023], ["O", 0.8139, 0.108, 0.5561], ["O", 0.3866, 0.3006, 0.48], ["Al", 0.2478, 0.5108, 0.6653], ["O", 0.483, 0.9424, 0.2784], ["Al", 0.0915, 0.816, 0.5798], ["Al", 0.4667, 0.935, 0.4322], ["O", 0.4979, 0.2085, 0.6839], ["Al", 0.8104, 0.9737, 0.2431], ["O", 0.1144, 0.6189, 0.9136], ["Al", 0.1578, 0.5432, 0.4163], ["O", 0.9431, 0.0064, 0.7052], ["O", 0.7635, 0.306, 0.1154], ["O", 0.6784, 0.7628, 0.5431], ["O", 0.3176, 0.2118, 0.8444], ["Al", 0.7002, 0.124, 0.4464], ["O", 0.6162, 0.2496, 0.4987], ["O", 0.2163, 0.4333, 0.0832], ["Al", 0.6936, 0.1651, 0.1484], ["O", 0.1933, 0.613, 0.2741], ["O", 0.3271, 0.0226, 0.1289], ["O", 0.7304, 0.1135, 0.2935], ["O", 0.5797, 0.0323, 0.4862], ["Si", 0.2621, 0.2689, 0.4002], ["O", 0.8008, 0.8063, 0.7673], ["O", 0.5458, 0.1265, 0.1278], ["Al", 0.3439, 0.7349, 0.594], ["O", 0.8935, 0.9747, 0.3795], ["O", 0.9797, 0.3224, 0.2419], ["Al", 0.4331, 0.3128, 0.7946], ["O", 0.3943, 0.5792, 0.1225], ["O", 0.8579, 0.6844, 0.3834], ["O", 0.6056, 0.6484, 0.3241], ["Al", 0.4731, 0.4936, 0.0134], ["O", 0.4847, 0.9191, 0.0324], ["Si", 0.9224, 0.0493, 0.0466], ["Al", 0.1819, 0.7247, 0.8308], ["O", 0.0185, 0.6771, 0.1307], ["O", 0.5808, 0.3939, 0.7636]]}, "structure_after_r2scan": {"lattice_angstrom": [[11.53, 0.189, -0.146], [0.189, 10.814, 0.182], [-0.146, 0.182, 11.076]], "sites_fractional": [["O", 0.2893, 0.5546, 0.5156], ["Al", 0.8176, 0.4784, 0.7165], ["O", 0.7378, 0.8512, 0.2237], ["O", 0.8074, 0.675, 0.9542], ["Al", 0.7479, 0.7051, 0.2779], ["O", 0.4925, 0.5962, 0.8884], ["Si", 0.0547, 0.3677, 0.7658], ["Si", 0.7263, 0.711, 0.842], ["Al", 0.927, 0.313, 0.1059], ["O", 0.1852, 0.1801, 0.4699], ["O", 0.3272, 0.1991, 0.2752], ["Al", 0.1049, 0.4931, 0.992], ["O", 0.3705, 0.0371, 0.5076], ["Al", 0.568, 0.6785, 0.4815], ["O", 0.4157, 0.4895, 0.3289], ["O", 0.3805, 0.4383, 0.7104], ["Al", 0.3066, 0.0519, 0.8122], ["Al", 0.5794, 0.9567, 0.8828], ["O", 0.0781, 0.8149, 0.3256], ["Si", 0.9416, 0.6037, 0.4734], ["O", 0.1265, 0.4224, 0.6525], ["O", 0.2063, 0.2001, 0.0702], ["O", 0.7862, 0.5863, 0.1757], ["O", 0.7036, 0.5896, 0.7582], ["O", 0.1451, 0.3759, 0.8846], ["Al", 0.4482, 0.7595, 0.8402], ["O", 0.9391, 0.2722, 0.4974], ["O", 0.9614, 0.9797, 0.1593], ["Al", 0.264, 0.8917, 0.0186], ["O", 0.7801, 0.0634, 0.0761], ["O", 0.9621, 0.1922, 0.0165], ["Al", 0.2693, 0.3054, 0.9746], ["O", 0.2012, 0.051, 0.6947], ["O", 0.9418, 0.9789, 0.9123], ["O", 0.2354, 0.8462, 0.5486], ["O", 0.8644, 0.5841, 0.5962], ["O", 0.0094, 0.233, 0.7413], ["Al", 0.0427, 0.9714, 0.3119], ["Al", 0.5064, 0.5721, 0.2373], ["O", 0.1918, 0.9919, 0.9097], ["O", 0.6995, 0.0284, 0.8265], ["Si", 0.9193, 0.3496, 0.375], ["Al", 0.9165, 0.9911, 0.5236], ["Al", 0.0783, 0.9966, 0.7858], ["O", 0.4411, 0.7763, 0.4647], ["Al", 0.8051, 0.747, 0.6035], ["Al", 0.8336, 0.9647, 0.7947], ["Si", 0.1128, 0.7376, 0.2118], ["O", 0.7854, 0.3987, 0.346], ["O", 0.9237, 0.8289, 0.561], ["O", 0.781, 0.3233, 0.6793], ["O", 0.9966, 0.4806, 0.4072], ["Al", 0.2163, 0.0283, 0.5368], ["O", 0.5333, 0.5324, 0.5543], ["O", 0.5838, 0.4732, 0.1405], ["Al", 0.6322, 0.2855, 0.6663], ["Al", 0.8947, 0.2081, 0.6346], ["O", 0.2163, 0.3977, 0.3489], ["O", 0.4128, 0.3703, 0.9578], ["O", 0.2404, 0.6583, 0.7066], ["O", 0.0717, 0.6522, 0.5092], ["Al", 0.5169, 0.5414, 0.7318], ["Al", 0.2855, 0.5003, 0.2167], ["O", 0.1994, 0.8064, 0.1251], ["Al", 0.7266, 0.4422, 0.2018], ["Al", 0.4175, 0.4535, 0.4849], ["O", 0.6063, 0.7919, 0.8598], ["O", 0.454, 0.7009, 0.6911], ["O", 0.1651, 0.042, 0.2597], ["O", 0.0886, 0.8377, 0.7401], ["Si", 0.4896, 0.0097, 0.1398], ["O", 0.4352, 0.95, 0.8157], ["Si", 0.252, 0.1162, 0.1809], ["O", 0.0706, 0.9794, 0.4967], ["Al", 0.4774, 0.1547, 0.5427], ["Al", 0.8956, 0.613, 0.0701], ["O", 0.965, 0.4623, 0.0513], ["O", 0.9456, 0.4581, 0.797], ["O", 0.309, 0.7793, 0.9097], ["O", 0.7988, 0.1013, 0.55], ["O", 0.3836, 0.2929, 0.485], ["Al", 0.2472, 0.5062, 0.6695], ["O", 0.4878, 0.9481, 0.2723], ["Al", 0.0848, 0.8159, 0.5694], ["Al", 0.4678, 0.9368, 0.4263], ["O", 0.5041, 0.1937, 0.698], ["Al", 0.8111, 0.9834, 0.2352], ["O", 0.1049, 0.6328, 0.9204], ["Al", 0.1547, 0.5348, 0.4189], ["O", 0.9386, 0.0304, 0.6932], ["O", 0.7669, 0.316, 0.1125], ["O", 0.673, 0.7653, 0.5386], ["O", 0.3291, 0.2045, 0.8528], ["Al", 0.6876, 0.1337, 0.4419], ["O", 0.6084, 0.2578, 0.5104], ["O", 0.2234, 0.4386, 0.0856], ["Al", 0.6877, 0.1776, 0.139], ["O", 0.1862, 0.6135, 0.2773], ["O", 0.3423, 0.0132, 0.1069], ["O", 0.7201, 0.1222, 0.2884], ["O", 0.5757, 0.035, 0.4815], ["Si", 0.2694, 0.26, 0.3946], ["O", 0.8025, 0.8058, 0.7551], ["O", 0.5414, 0.1474, 0.1212], ["Al", 0.3367, 0.728, 0.5819], ["O", 0.8988, 0.9937, 0.3657], ["O", 0.9733, 0.2947, 0.2558], ["Al", 0.4401, 0.3073, 0.8032], ["O", 0.3936, 0.5889, 0.1263], ["O", 0.8547, 0.6804, 0.3881], ["O", 0.6076, 0.647, 0.3264], ["Al", 0.4713, 0.5031, 0.0159], ["O", 0.5402, 0.9301, 0.0331], ["Si", 0.9192, 0.0548, 0.0361], ["Al", 0.1774, 0.7294, 0.829], ["O", 0.0024, 0.6885, 0.1416], ["O", 0.5795, 0.3882, 0.7751]]}, "run_times": ["r²SCAN and HSE06 on the channel's crystal in our DFT code (8 atoms): 40 s on 16 vCPUs (AMD EPYC).", "melt and quench of the insulator on the channel with PET-MAD, 10 runs (247 atoms): 644 to 1,574 s each on 16 vCPUs (AMD EPYC, Intel Xeon).", "r²SCAN relaxation of the stack in our DFT code, 10 runs (247 atoms): 149 to 341 s each on 16 vCPUs (AMD EPYC, Intel Xeon).", "melt, quench and vibrations of the glass with PET-MAD, on its energy's gradient, 6 runs (117 atoms): 5,749 to 5,872 s each on 4 vCPUs (AMD EPYC).", "r²SCAN relaxation of the glass in our DFT code, 6 runs (117 atoms): 71 to 146 s each on 16 vCPUs (AMD EPYC).", "levels of the glass in our DFT code, once with HSE06 and twice with dielectric-dependent PBE0, 6 runs (117 atoms): 137 to 496 s each on 16 vCPUs (AMD EPYC, Intel Xeon)."]}